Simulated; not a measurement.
{"formula": "C7H4ClFO", "space_group": "P2_1/c", "property": "effective masses", "method": {"name": "r²SCAN+rVV10 without spin–orbit coupling or phonons, as the bare bands' conductivity masses, averaged over each edge's carriers at 300 K", "program": "The DFT code and BoltzTraP2 26.3.1"}, "notes": ["A carrier's mass is the harmonic mean over directions.", "The distance to the next band is the least at one k-point, among the states within 0.1 eV of the edge.", "Coordinates of k are in the reciprocal axes of the conventional cell.", "The remaining notes are on the crystal's structure and ground state.", "In a crystal of molecules, the gap in r²SCAN+rVV10 was typically 35 to 45% narrower than by G₀W₀ in our tests."], "structure": {"cell": {"a": 9.507, "b": 9.037, "c": 7.337, "beta": 95.43}, "sites": [["C", "4e", 0.0839, 0.2359, 0.3754], ["C", "4e", 0.1426, 0.1277, 0.9227], ["C", "4e", 0.1614, 0.1105, 0.4268], ["C", "4e", 0.275, 0.1193, 0.023], ["C", "4e", 0.2926, 0.1142, 0.5265], ["C", "4e", 0.3426, 0.5202, 0.5815], ["C", "4e", 0.349, 0.249, 0.0759], ["H", "4e", 0.0186, 0.7262, 0.2014], ["H", "4e", 0.0856, 0.0278, 0.8818], ["H", "4e", 0.3485, 0.0126, 0.5641], ["H", "4e", 0.4507, 0.2419, 0.1551], ["O", "4e", 0.4435, 0.5356, 0.6895], ["Cl", "4e", 0.2626, 0.6844, 0.4742], ["F", "4e", 0.107, 0.5222, 0.8746]], "relaxed_in": "r²SCAN+rVV10", "starting_structure": "a measured one from the Crystallography Open Database"}, "values": {"electron_mass_mₑ": 8.1, "electron_masses_by_direction_mₑ": {"along a": 3.6, "along b": 14, "normal to the ab plane": 38}, "electron_density_of_states_mass_mₑ": 12, "effective_density_of_conduction_states_at_300_K_per_cm3": 9.9e+20, "conduction_bottom_at": "zone-boundary point k = (0.5, 0, 0)", "distance_to_the_next_conduction_band_eV": 0.0, "hole_mass_mₑ": 3.7, "hole_masses_by_direction_mₑ": {"along c": 1.6, "along b": 9.8, "normal to the bc plane": 13}, "hole_density_of_states_mass_mₑ": 5.1, "effective_density_of_valence_states_at_300_K_per_cm3": 2.9e+20, "valence_top_at": "Γ", "distance_to_the_next_valence_band_eV": 0.0}, "ground_state": {"method": "r²SCAN+rVV10", "program": "dft", "energy_above_hull_meV_per_atom": 266, "magnetic_order": "none"}, "notes_on_the_results": {"notes": ["The remaining notes are on the crystal's structure and ground state.", "Its volume ends 5% smaller than in the measured structure from which it began. The calculation leaves out thermal and zero-point expansion."], "on_the_method": {"known_error": "We have no test on crystals of molecules or on bands as narrow as its electrons' and holes', whose masses depend strongly on the functional, and whose real carriers often hop as small polarons."}}, "run_times": {"this_property": ["r²SCAN+rVV10 single point with band energies, 6 runs (56 atoms, 16 k-points): from 7 s (bands at 1 k-point) to 51 s (bands at 320 k-points) on 16 vCPUs (AMD EPYC), summing to 2.8 min.", "BoltzTraP2, band interpolation and Boltzmann transport (56 atoms, 9 bands, 349 irreducible k-points): 4 s on 4 vCPUs (AMD EPYC).", "Together these used 45 vCPU-minutes."]}}